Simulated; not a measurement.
{"formula": "Rb4Au7Sn2", "space_group": "R-3m", "property": "orbital make-up of the electronic states", "method": {"name": "r²SCAN, with Löwdin's projections of the states", "program": "our DFT code", "known_error": "In our tests on 61 crystals, our DFT code and VASP agreed within 0.05 eV on a centre and 1 point on a share nine times in ten, but another choice of orbitals often changes a share by 10 to 60% of itself, and typically moves a centre by 0.1 eV, or by 0.3 for an early metal's d and 0.7 for a metal's p."}, "notes": ["Our DFT code projects the states on free atoms' orbitals, made orthogonal by Löwdin's method, and our own script averages over energy, so counts and shares are approximate.", "A shell's centre is the mean energy of the middle 80% of its filled states, over all its element's atoms, and its marks are the means around their 10% and 90% points. Its count includes its share of the bonds, so a formally empty shell has one too.", "Energies are from the Fermi level, and states are counted down to −12 eV, or −17 for Rb 4p, Sn 5s and Sn 5p. A shell may have gaps between its marks, so its centre is a mean and needn't be a level. Weight in a distant band can pull a mark far out, and the centre too.", "Densities of states are of both spins, and are converged to about 5%, except beside narrow peaks and in dips. Those at the Fermi level are averaged over about 0.1 eV, so beside a steep edge they take in its tail.", "The empty d shell of Rb isn't projected on, though those of Ca, Sr and Ba are. So the other atoms' figures take in part of that weight, and can read up to about a fifth higher than they would beside one of those three.", "These states are calculated without spin–orbit coupling, which would split Au 5d, Rb 4p and Sn 5p."], "caution": "Some of these results are doubtful; see the notes after them.", "values": {"filled_shells": {"Rb 4p": {"electrons_per_atom": 6.0, "centre_eV": -12.8, "lower_mark_eV": -13.0, "upper_mark_eV": -12.6}, "Au 5d": {"electrons_per_atom": 9.8, "centre_eV": -4.46, "lower_mark_eV": -5.9, "upper_mark_eV": -3.3}, "Sn 5s": {"electrons_per_atom": 1.5, "centre_eV": -7.85, "lower_mark_eV": -9.3, "upper_mark_eV": -3.0}, "Sn 5p": {"electrons_per_atom": 3.1, "centre_eV": -2.87, "lower_mark_eV": -6.0, "upper_mark_eV": -0.8}}, "states_at_the_fermi_level_per_eV_per_atom": 0.25, "mean_states_per_eV_per_atom_in_ranges_from_the_fermi_level": {"−1.5 to 0 eV": 0.15, "−0.3 to 0 eV": 0.24, "0 to 0.3 eV": 0.28, "0 to 1.5 eV": 0.35}, "shares_at_the_fermi_level_percent": {"Sn 5p": 21, "Au 5d": 10, "Sn 5s": 8, "the rest": 61}, "states_at_the_fermi_level_per_eV_per_atom_of_its_element": {"Au 5d": 0.046, "Sn 5s": 0.13, "Sn 5p": 0.34}}, "structure": {"cell": {"a": 6.851, "c": 29.184}, "sites": [["Rb", "6c", 0, 0, 0.1877], ["Rb", "6c", 0, 0, 0.3157], ["Au", "3a", 0, 0, 0], ["Au", "18h", 0.1355, 0.8645, 0.077], ["Sn", "6c", 0, 0, 0.4502]], "relaxed_in": "r²SCAN", "starting_structure": "a measured one from the Crystallography Open Database"}, "ground_state": {"method": "r²SCAN", "program": "our DFT code", "energy_above_hull_meV_per_atom": 0, "magnetic_order": "none"}, "notes_on_the_results": {"notes": ["Within 1.5 eV of the Fermi level the density of states, per eV and atom and averaged over about 0.1 eV, is highest (0.49) at the upper end of that range. Within 1.5 eV of the Fermi level it is lowest (0.089) at the lower end of that range.", "The rest of the states lies in shells that aren't named, such as most elements' outer s, or in no orbital, as between the atoms. At the Fermi level it is so large that the named shells are a poor description. Most metals' empty p shells aren't projected on, so their neighbours' counts and shares take in part of that weight."]}, "run_times": {"this_property": ["Our DFT code, r²SCAN single point with density of states (13 atoms, 6×6×6 k-mesh, 12×12×12 k-mesh for the density of states): 65 s on 16 vCPUs (AMD EPYC)."]}}